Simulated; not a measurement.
{"formula": "Nb4FeNi", "space_group": "P4/mcc", "property": "plasma frequency and Fermi velocity", "method": {"name": "r²SCAN", "program": "The DFT code and BoltzTraP2 26.3.1", "known_error": "In our tests on 28 metals, its plasma frequencies missed the measured ones by 13% in the median and were mostly too high, most of all in the magnets Fe and FeSn, at 1.7 and 2.6 times the measured."}, "notes": ["BoltzTraP2 interpolated the bands from 684 irreducible k-points. The sums over the Fermi surface are at 300 K, without spin–orbit coupling. The plasma frequency is Drude's, unscreened. All electrons are taken to have one mean free path λ, which isn't calculated. Correlations that make electrons heavier are left out.", "These are the figures of the magnetic order that is given, and can change much with that order.", "The remaining notes are on the crystal's structure and ground state.", "r²SCAN puts the magnetic metals Cr, Fe and Co too low in energy beside many of their compounds, so one that has been made can seem unstable, most of all where that element is among its competing phases.", "r²SCAN can give a metal moments that are too large, or that the real one lacks, and can choose the wrong order."], "values": {"plasma_frequency_eV": 3.07, "rms_fermi_velocity_1e5_m_per_s": 2.48, "resistivity_times_mean_free_path_1e-16_ohm_m2": 14.4, "lowest_plasma_frequency_eV": 2.98, "highest_plasma_frequency_eV": 3.25, "resistivity_times_mean_free_path_along_best_axis_1e-16_ohm_m2": 12.9, "resistivity_times_mean_free_path_along_worst_axis_1e-16_ohm_m2": 15.2, "spin_polarisation_of_current_percent": 28}, "structure": {"cell": {"a": 6.198, "c": 4.914}, "sites": [["Nb", "8m", 0.1591, 0.3409, 0], ["Fe", "2a", 0, 0, 0.25], ["Ni", "2c", 0.5, 0.5, 0.25]], "relaxed_in": "r²SCAN", "starting_structure": "a calculated one from the Alexandria database"}, "ground_state": {"method": "r²SCAN", "program": "dft", "energy_above_hull_meV_per_atom": 34, "magnetic_order": "ferromagnetic"}, "notes_on_the_results": {"notes": ["The plasma frequency is 2.98 eV in the ab plane and 3.25 along c, with a root mean square of 3.07.", "The resistivity times λ is 15.2 × 10⁻¹⁶ Ω m² in the ab plane and 12.9 along c, with a harmonic mean of 14.4.", "The mean plasma frequency is 2.46 eV for the majority spin and 1.85 eV for the minority spin, which add in squares. In these sums the two spins have 0.50 and 0.43 states per eV and atom, with root-mean-square velocities of 2.71 and 2.19 × 10⁵ m/s. With one relaxation time, the current's spin polarisation is 28%, in favour of the majority spin."]}, "run_times": {"this_property": ["r²SCAN single point with band energies, 8 runs (12 atoms, 448 k-points, spin-polarised): from 18 s (bands at 54 k-points) to 43 s (bands at 320 k-points) on 16 vCPUs (AMD EPYC), summing to 4.0 min.", "BoltzTraP2, band interpolation and Boltzmann transport, 4 runs (12 atoms): from 7 s (21 bands, 120 irreducible k-points) to 14 s (22 bands, 684 irreducible k-points) on 4 vCPUs (AMD EPYC), summing to 39 s.", "Together these used 67 vCPU-minutes."]}}